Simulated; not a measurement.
{"formula": "Ti2Ni2Ga", "space_group": "Immm", "property": "optical response and colour of a metal", "method": {"name": "r²SCAN", "program": "dft", "known_error": "In our tests on 21 metals, its reflectance near 633 nm missed the measured one by 4 percentage points in the median, but by 19 to 28 in copper, TiN and AuAl₂, and in an earlier test by 38 in VN."}, "notes": ["The spectrum is that of independent particles, without local fields or spin–orbit coupling. The free electrons' damping isn't calculated, but taken as 0.1 eV. The transitions between bands are smeared by 0.1 eV, and their lifetimes, which would smooth peaks and dips, are left out.", "A reflectance is a flat surface's at normal incidence, and the colour is that of its mirror reflection in daylight. They and ε are means over polarisations. The film is free-standing and has that mean ε, and the sunlight is AM1.5G. The sphere is far smaller than the wavelength, and a value for a range is a mean over photon energy.", "The lowest plasmon is taken as the first energy at which ε₁ rises through zero with an ε₂ under 2, or under 5 if that zero is sharp. The strongest peak of energy loss can lie far higher. Over 8 eV ε₁ often grazes zero, so the plasmon can be many eV wide, and another zero could have counted. Its energy hasn't been tested against measurement."], "structure": {"cell": {"a": 3.964, "b": 4.914, "c": 7.093}, "sites": [["Ti", "4i", 0, 0, 0.2968], ["Ni", "4g", 0, 0.2678, 0], ["Ga", "2b", 0, 0.5, 0.5]], "relaxed_in": "r²SCAN", "starting_structure": "a calculated one from the Alexandria database"}, "values": {"unscreened_plasma_energy_of_free_electrons_eV": 3.78, "least_unscreened_plasma_energy_over_polarisations_eV": 2.87, "polarisation_of_plasmon_and_onset": "along a", "lowest_plasmon_eV": 15.26, "interband_onset_eV": null, "reflectance_percent": {"450 nm": 52, "550 nm": 52, "633 nm": 54, "650 nm": 55}, "permittivity_at_633_nm": {"ε1": 0.87, "ε2": 22}, "interband_ε2": {"0.5 eV": 54, "0.75 eV": 52, "1 eV": 36, "1.25 eV": 26, "1.5 eV": 25, "2 eV": 22, "3 eV": 17, "5 eV": 9.2}, "colour_CIELAB": {"L*": 78, "a*": 1, "b*": 0, "C*": 1}, "sunlight_absorbed_by_an_opaque_piece_percent": 42, "daylight_through_a_10_nm_film_percent": 22, "width_of_hyperbolic_range_eV": 0.0, "absorption_of_a_small_sphere_in_water_um2_per_um3": {"400 to 700 nm": 13, "700 to 1350 nm": 5.2}, "mean_interband_ε2_from_800_to_2500_nm": 38}, "ground_state": {"method": "r²SCAN", "program": "dft", "energy_above_hull_meV_per_atom": 75, "magnetic_order": "none"}, "notes_on_the_results": {"notes": ["The free electrons' plasma energy is 3.78 eV (4.4 along a, 2.9 along b and 3.9 along c). The plasmon is given for light polarised along a, where the crystal conducts best. That polarisation's ε₁ first rises through zero at 1.96 eV, but with an ε₂ of 15 that is too damped to count as a plasmon. The lowest zero that is sharp, or has little loss, is the plasmon at 15.26 eV.", "For light polarised along a, the ε₂ of the transitions between bands is already over 1 at 0.3 eV, the lowest energy that is looked at, so no onset is given. A clear window, in which it stays under 1 just above the plasmon, is looked for only where the plasmon lies under 5 eV.", "At 633 nm, by axis, ε is −0.08 + 15i along a, 1.9 + 33i along b and 0.78 + 19i along c. Depending on the polarisation, it reflects 49% along a, 60% along b and 52% along c, a contrast of 11 points.", "The absorption of a small sphere of it in water has no strong, clear peak between 0.5 and 5 eV, but rises to 57 μm² per μm³ by 5 eV. The sphere's plasmon needs ε₁ near −3.5 and a small ε₂.", "From 0.46 eV to 1.96 eV, ε₁ is negative for one polarisation and positive for another, and that is the widest of several such stretches. But to count as hyperbolic it has to be larger in size than ε₂ in both, and no such range is 0.05 eV wide. Within that stretch it comes nearest at 0.64 eV, where ε is −27 + 51i along a, 20 + 48i along b and −16 + 80i along c.", "The remaining notes are on the crystal's structure and ground state.", "The crystal lies 75 meV per atom above another structure of this formula, one built by analogy with a form of Ti₂Ni₂In, in space group P4_2/mnm."]}, "run_times": {"this_property": ["r²SCAN single point with independent-particle optics (5 atoms, 864 k-points, 432-point k-mesh for the optics, 80 bands, k·p interpolation between the k-points): 1.8 min on 4 vCPUs (Intel Xeon)."]}}